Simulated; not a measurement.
{"formula": "Ba4InIr3O12", "space_group": "C2/m", "property": "magnetic moments under pressure", "method": {"name": "r²SCAN, from cells of slightly less and more volume with the shape and atoms relaxed, at 0 K", "program": "dft", "known_error": "In our tests of r²SCAN on three strongly magnetic metals, the net moment's fall with pressure was within 12% of the measured one in two of them, but three times too small in YFe₂, and in 29 crystals whose d ln m/d ln V was 1 or more, another meta-GGA found no magnetic order in half, and typically differed by a factor of two in the rest."}, "notes": ["The remaining notes are on the crystal's structure and ground state.", "The ground state's band edges weren't searched for again with spin–orbit coupling, so its gap with that may be too wide. The ground state's two gaps alone don't show whether spin–orbit coupling has inverted the bands.", "Without a U, r²SCAN can turn an insulating oxide or halide with moments into a metal.", "The magnetic orders were compared without spin–orbit coupling, which is strong on Ir, and can change which is lowest.", "r²SCAN can give a metal moments that are too large, or that the real one lacks, and can choose the wrong order."], "caution": "Some of these results are doubtful; see the notes after them.", "structure": {"cell": {"a": 10.159, "b": 5.792, "c": 10.41, "beta": 111.26}, "sites": [["Ba", "4i", 0.1295, 0, 0.3806], ["Ba", "4i", 0.2833, 0, 0.8658], ["In", "2a", 0, 0, 0], ["Ir", "2d", 0, 0.5, 0.5], ["Ir", "4i", 0.4223, 0, 0.2395], ["O", "4i", 0.2251, 0, 0.1041], ["O", "4i", 0.3765, 0, 0.6153], ["O", "8j", 0.0212, 0.2584, 0.8623], ["O", "8j", 0.1231, 0.2695, 0.6369]], "relaxed_in": "r²SCAN", "starting_structure": "a guess, made by putting other elements into another crystal's structure, and relaxing or resizing it with learned potentials"}, "values": {"log_moment_slope_with_log_volume": 1.37, "hydrostatic_bulk_modulus_GPa": 120}, "ground_state": {"method": "r²SCAN", "program": "dft", "energy_above_hull_meV_per_atom": 0, "magnetic_order": "antiferromagnetic"}, "notes_on_the_results": {"notes": ["With 2% less and more volume (steps of 0.02 in ln V), and the shape and atoms relaxed, in the same magnetic order, the pressure changes by +2.54 and −2.27 GPa, which is a bulk modulus of 120 GPa. Each 1% of volume changes a by 0.37%, b by 0.36% and c by 0.33%, and the angles too.", "The integral of the spin density's size, which is 0.12 μB per atom, changes by −2.46% when squeezed and by +3.03% when stretched, so d ln m/d ln V is 1.37.", "Its elastic constants didn't settle whether the structure is mechanically stable, and these results are for it with its symmetry kept.", "Spin–orbit coupling may invert the bands, and these values, which leave it out, could then be far off.", "The remaining notes are on the crystal's structure and ground state.", "The ground state's Fermi level lies about 0.4 eV below a gap of about 0.3 eV, with 4 holes between them for every 40 atoms."]}, "run_times": {"this_property": ["r²SCAN relaxation in a fixed cell, 7 runs (40 atoms, 160 k-points, spin-polarised): from 2.7 min (3 steps) to 5.0 min (6 steps) on 16 vCPUs, summing to 28 min."]}}